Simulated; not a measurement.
{"material": "amorphous Ge₁₁Sb₁₀Te₇₉", "nominal_atomic_percent": {"Ge": 11.0, "Sb": 10.0, "Te": 79.0}, "how_its_cells_were_made": "A learned potential (a NEP) cooled 6 melts of about 100 atoms (starting temperature 1200 K) at 0.7 K/ps, under 0.3 GPa, and another, PET-MAD, annealed them. VASP, in r²SCAN+rVV10 without spin, then relaxed each glass's atoms and volume at 0 K. The melts were cooled under a load, which was chosen to bring six trial glasses near their measured densities. So fast a quench leaves more disorder than a real glass has, and the composition may really crystallise or unmix.", "cell": "Number 3 of 6. One cell's values scatter about the glass's.", "atoms_in_the_cell": {"Ge": 11, "Sb": 10, "Te": 79}, "structure": {"method": "A learned potential's quench, last relaxed in r²SCAN+rVV10 by our DFT code.", "cubic_cell_side_angstrom": 15.176, "positions_angstrom": {"Ge": [[1.96, 11.17, 8.58], [13.6, 3.78, 7.38], [11.38, 13.77, 1.31], [2.91, 9.62, 15.0], [9.9, 2.46, 0.12], [12.99, 10.47, 0.96], [11.68, 7.45, 3.03], [1.63, 9.18, 11.73], [8.41, 14.18, 10.7], [2.9, 7.21, 8.58], [7.99, 10.58, 10.07]], "Sb": [[15.02, 0.03, 8.2], [5.96, 7.15, 1.26], [14.75, 4.85, 15.14], [6.24, 10.95, 6.02], [1.01, 2.1, 4.1], [8.9, 2.94, 7.41], [4.0, 14.35, 5.05], [14.12, 6.82, 9.7], [13.3, 9.14, 6.12], [5.26, 7.36, 12.36]], "Te": [[4.05, 9.6, 8.66], [9.64, 4.46, 11.34], [1.73, 11.54, 1.62], [11.05, 13.09, 5.46], [8.59, 14.53, 5.31], [9.9, 13.49, 12.73], [0.46, 6.92, 2.11], [2.39, 5.73, 3.79], [10.03, 10.51, 11.74], [10.14, 14.41, 8.75], [2.39, 0.99, 6.49], [9.1, 0.18, 1.47], [11.59, 1.81, 13.46], [8.71, 10.79, 7.53], [11.22, 9.71, 4.28], [11.2, 3.83, 2.04], [10.54, 11.34, 1.0], [7.68, 3.61, 14.45], [7.92, 4.93, 9.17], [13.21, 1.41, 6.45], [7.52, 10.27, 14.31], [4.69, 0.85, 11.77], [13.29, 14.13, 14.76], [5.13, 13.62, 1.47], [7.67, 13.43, 14.51], [0.41, 8.64, 13.95], [10.07, 7.63, 11.1], [1.64, 0.7, 0.3], [3.49, 9.57, 3.55], [14.38, 13.01, 6.51], [14.41, 2.51, 1.41], [14.12, 11.46, 14.02], [6.39, 12.53, 10.7], [14.67, 10.62, 3.0], [9.48, 6.04, 2.63], [12.74, 7.55, 12.11], [0.96, 14.74, 2.79], [3.69, 10.51, 12.59], [11.76, 7.68, 7.99], [3.44, 6.92, 15.15], [8.21, 7.06, 6.56], [1.55, 11.65, 6.05], [7.75, 8.55, 4.2], [1.16, 1.75, 12.48], [5.49, 1.13, 1.78], [2.51, 13.54, 9.65], [7.03, 8.13, 10.06], [12.71, 14.11, 3.49], [6.0, 1.25, 4.89], [12.46, 7.94, 0.57], [6.61, 1.29, 7.78], [0.96, 4.45, 6.87], [1.99, 4.11, 13.87], [7.45, 1.36, 11.33], [4.31, 2.94, 9.83], [12.26, 10.59, 8.32], [0.5, 13.8, 11.6], [5.27, 4.5, 12.13], [3.29, 3.3, 2.8], [9.97, 1.75, 3.72], [13.41, 3.99, 9.99], [13.69, 6.09, 4.11], [5.08, 7.32, 4.17], [5.14, 13.27, 7.4], [10.39, 1.92, 9.91], [7.63, 7.34, 13.98], [0.85, 7.24, 6.87], [1.37, 3.09, 9.97], [7.43, 12.45, 3.85], [11.63, 5.05, 6.3], [4.55, 5.47, 7.64], [5.46, 10.23, 1.16], [3.3, 13.77, 14.52], [7.18, 4.68, 5.57], [2.04, 6.66, 11.04], [12.27, 4.54, 13.23], [15.1, 10.15, 9.94], [6.83, 4.34, 1.81], [13.18, 14.18, 10.29]]}}, "density": {"method": "The volume that VASP's r²SCAN+rVV10 gave after the learned potential's quench.", "known_error": "It was about 4% under the measured density in 32 chalcogenide glasses and films.", "g_per_cm3": 5.75}, "thermal_conductivity": {"method": "Calculated by the harmonic theory of Allen and Feldman, in r²SCAN+rVV10 without spin, by our plane-wave PAW DFT code. That relaxed the cell's atoms again at its volume, to 0.003 eV/Å, and found its force constants by perturbation theory, at 300 eV and Γ. They were interpolated to 4×4×4 wavevectors. The long-ranged forces of the Born charges are left out in this cell, where the filled and empty levels at that k-point, which may be a defect's, lie within 0.5 eV, and the levels there are smeared by 0.05 eV. A mode's diffusivity sums its couplings to the others by the heat flux, and we gave that sum's delta function a Gaussian's standard deviation of 0.25 meV, which is four spacings of the lower half of the modes. The modes have Bose–Einstein statistics, and the structure is frozen at every temperature. Anharmonicity, the long free paths of sound waves, any electrons' heat and a film's interfaces are left out.", "known_error": "It usually reads low, and it failed its check on changes. For about 35 chalcogenide glasses and films at room temperature, it gave a median of about 0.75 of the measured value, and 0.6 to 1.15 for eight in ten. Most bulk selenides read about 0.7, as did Ge₂Sb₂Te₅, the best-measured film, while one laboratory's films and two Te-rich glasses mostly read high. It followed the changes among bulk Ge–Ga–Se glasses, but among like tellurides it did worse than assuming none. Other temperatures are unchecked, and many such glasses soften or crystallise below 600 K.", "at_300_k_w_per_m_k": 0.15, "along_x_y_and_z_at_300_k_w_per_m_k": [0.141, 0.166, 0.144], "by_temperature_w_per_m_k": {"100 K": 0.143, "150 K": 0.148, "200 K": 0.149, "250 K": 0.15, "300 K": 0.15, "400 K": 0.151, "500 K": 0.151, "600 K": 0.151}}, "run_times": ["r²SCAN+rVV10 relaxation, perturbation theory and Allen–Feldman sums in our DFT code (100 atoms): 3,037 s on 16 vCPUs (AMD EPYC)."]}